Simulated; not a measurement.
{"step": "MoO2Cl2* → MoO2Cl* + Cl*", "face": "Mo₃Si(110)", "about": "Part of a network of reactions for the thermal atomic layer deposition of Mo3Si on itself. The slab was cut from the crystal at rev-vdW-DF2's lattice (a = 4.891 Å), and is 6.7 Å thick, with its lowest 44% of atoms held and Si outermost. In rev-vdW-DF2 it had the lowest surface energy of 15 endings of 5 low-index faces that aren't polar, each in its smallest cell, at chemical potentials midway between those of the film's equilibria with its two neighbouring solids. In rev-vdW-DF2's tests of this slab with Cl, CO and an adatom, a finer k-mesh than the energies' moved an energy of adsorption by up to 0.008 eV (0.5%), a wider cell (where the site was the same) by 0.005 eV (0.3%), and more held layers by 0.05 eV (3.1%), where the percentages are of those energies' mean size.", "method": "Plane-wave PAW DFT in our DFT code. rev-vdW-DF2 made the structures and vibrations, from starts that learned potentials proposed, and r²SCAN+rVV10, optB88-vdW and RPBE are single points on those structures. optB88-vdW is close kin to rev-vdW-DF2, so their agreement shows little, and RPBE has no dispersion, so it binds large fragments too weakly. A star marks what is adsorbed. Each fragment is alone in its cell on a clean face, where a film that grows is crowded and rough. Energies are electronic, with no zero-point energy unless they say so. The slab is Mo48Si24, with its lowest 32 atoms held, in a cell of 1.35 nm² by 22.5 Å, with a dipole correction. Its k-mesh is 2×2 shifted for structures and 3×3 shifted for energies, which are extrapolated from a Gaussian smearing of 0.2 eV. Each energy had a search for lower electronic states. rev-vdW-DF2's also tested for a magnet, and the other methods have spin only where it found one. Wavenumbers are with the slab held still, so by the reduced mass the stretch of a bond to one of its atoms is too low, by up to about half where that atom is much the lighter. Reactants and products are each at their lowest found, and apart, from runs that aren't among those timed here. For a metal complex that any cycle doses, a whole silane, H2, O2, O3 and N2O, that is only among the forms in which it lands from the gas. Free molecules and solids were relaxed in rev-vdW-DF2 too, in cells and meshes of their own, and each method has one cutoff for them and the slab. Atoms count as bonded within 1.22 times the sum of their covalent radii plus 0.1 Å, and hollows of different stacking aren't told apart.", "search": "The learned potential PET-MAD began 18 scans and 40 guesses with the bonds half made, and refined the lowest, which it also tried at 24 other places. Another learned potential climbed from 32 copies of the lowest tops. DFT tried 3 of the lowest paths, and a lower one may exist. Moves between sites and conformers are taken to be faster than the step. One calculator jumped between all these structures, which is the likely cause of any warning on its trajectory's energy.", "known_errors": ["Against 15 barriers of small molecules on Ru, Rh, Ir and NiAl, derived from measurements (three are those of functionals that match molecular beams, one of them RPBE), the mean absolute error was 0.41 eV (46% of the mean size) in rev-vdW-DF2, 0.50 (55%) in r²SCAN+rVV10, 0.35 (39%) in optB88-vdW and 0.16 (18%) in RPBE. On average rev-vdW-DF2 put the 7 from the gas 0.56 eV (77%) too low, the 5 splittings on the surface 0.29 eV (31%) too low and the 3 recombinations 0.28 eV (22%) too high. In rev-vdW-DF2, 29 differences between them of over 0.2 eV (0.87 on average) were 58% off, and 86% had the right sign. So rev-vdW-DF2 missed our pass mark (0.2 eV and 25%, with differences under 50% off and 85% right in sign). RPBE met it. Trends between faces are barely tested. No measured case had a halogen, a precursor or a large ligand, or was on Mo or a silicide.", "In all 26 whole reactions that were checked against tabulated enthalpies (of metal halides, carbonyls and RuO₄), all four methods put the way from the gaseous precursor to the film too far uphill, by a mean 1.6 to 1.9 eV a molecule (47% to 57% of the mean size). Their spread doesn't show this error, and how it's shared among the steps is unknown.", "A random 162 steps were searched again on PET-MAD alone, about three times as hard and from another seed. In rev-vdW-DF2 its top was over 0.1 eV lower (about 14% of a typical barrier) in 24, and that much higher in 11. Only 10 of the lower ones were converged saddles that lead to the products, and those were at most 0.5 eV lower.", "As a test of the program alone, VASP made r²SCAN+rVV10 single points on the same structures for 1099 steps of smaller fragments without spin. Its barriers differed from our DFT code's by a mean 0.004 eV (0.6% of their mean size), and by at most 0.03."], "outcome": "The top is a saddle that was converged on DFT's forces, with a negative curvature along its mode. DFT relaxations from its two sides gave the structures before and after it. Those could stop at 0.05 eV/Å, so either may be a shelf and no true minimum.", "top_above_the_reactants_eV": {"rev-vdW-DF2": 0.3, "r²SCAN+rVV10": 0.3, "optB88-vdW": 0.32, "RPBE": -0.01, "range": "0.33 eV, 142% of their mean size (0.02 eV without RPBE)"}, "top_above_the_free_molecule_eV": {"rev-vdW-DF2": -2.67, "r²SCAN+rVV10": -2.89, "optB88-vdW": -2.64, "RPBE": -0.98, "range": "1.91 eV, 83% of their mean size (0.25 eV without RPBE)", "signs": "agree"}, "reaction_energy_eV": {"rev-vdW-DF2": -0.13, "r²SCAN+rVV10": -0.15, "optB88-vdW": -0.12, "RPBE": -0.59, "range": "0.47 eV, 190% of their mean size (0.03 eV without RPBE)", "signs": "agree"}, "rates": {"about": "By transition-state theory, at kT/h over the highest in free energy of the top and the two sides, with no tunnelling, diffusion or count of equivalent paths. Where two fragments meet, a constant is per site, and is to be multiplied by both coverages. The adsorbate's atoms vibrate harmonically on a rigid slab, with imaginary modes and those under 50 cm⁻¹ raised to that, which understates the entropy of what is loosely bound.", "°C": [200, 300, 400], "forward": {"rev-vdW-DF2_zero_point_change_to_the_top_eV": -0.01, "rev-vdW-DF2_prefactor_over_the_top_at_300_°C_per_s": "5.9e+12", "log10_rate_constant_per_s": {"rev-vdW-DF2": [9.6, 10.2, 10.6], "r²SCAN+rVV10": [9.7, 10.2, 10.6], "optB88-vdW": [9.4, 10.0, 10.5], "RPBE": [12.9, 12.9, 12.9], "range": [3.5, 2.9, 2.4], "range_without_RPBE": [0.3, 0.2, 0.1]}}, "backward": {"rev-vdW-DF2_zero_point_change_to_the_top_eV": 0.0, "rev-vdW-DF2_prefactor_over_the_top_at_300_°C_per_s": "1.4e+12", "log10_rate_constant_per_s": {"rev-vdW-DF2": [7.5, 8.3, 8.9], "r²SCAN+rVV10": [7.4, 8.2, 8.8], "optB88-vdW": [7.5, 8.3, 8.9], "RPBE": [5.9, 7.0, 7.8], "range": [1.6, 1.3, 1.1], "range_without_RPBE": [0.1, 0.1, 0.1]}}, "from_the_gas": {"about": "Of an ideal gas that is trapped at every collision, and then either leaves or takes this step, on 15 sites a nm².", "collisions_per_site_and_s_at_10_Pa": [5700.0, 5200.0, 4800.0], "log10_chance_per_collision": {"rev-vdW-DF2": [0.0, 0.0, 0.0], "r²SCAN+rVV10": [0.0, 0.0, 0.0], "optB88-vdW": [0.0, 0.0, 0.0], "RPBE": [0.0, 0.0, 0.0], "range": [0.0, 0.0, 0.0], "range_without_RPBE": [0.0, 0.0, 0.0]}}}, "in_rev-vdW-DF2": {"apart": {"MoO2Cl2*": "Mo to 3 Mo and 3 Si; Cl to 1 Mo (×2); O to 1 Mo and 1 Si (×2)", "MoO2Cl*": "Mo to 3 Mo and 2 Si; O to 1 Mo and 1 Si; O to 1 Si", "Cl*": "Cl to 1 Mo and 1 Si"}, "along_the_path": {"before": {"eV_against_the_top_on_the_structures_mesh": -0.14, "parting_Mo1–Cl3_Å": 2.58, "bonded": "Mo to 3 Mo and 2 Si; Cl to 1 Mo (×2); O to 1 Si (×2)"}, "top": {"eV_against_the_top_on_the_structures_mesh": 0.0, "parting_Mo1–Cl3_Å": 3.25, "bonded": "Mo to 3 Mo and 2 Si; Cl to 1 Mo; Cl to 1 Mo and 1 Si; O to 1 Si (×2)"}, "after": {"eV_against_the_top_on_the_structures_mesh": -0.05, "parting_Mo1–Cl3_Å": 3.62, "bonded": "Mo to 3 Mo and 2 Si; Cl to 1 Mo; Cl to 1 Mo and 1 Si; O to 1 Si (×2)"}}, "at_the_top": {"bonds_to_the_slab_Å": {"Mo1–Si(s)": [2.58, 2.67], "Mo1–Mo(s)": [2.65, 2.79, 3.43], "Cl2–Mo(s)": [2.54], "Cl3–Mo(s)": [2.55], "Cl3–Si(s)": [2.59], "O4–Si(s)": [1.73], "O5–Si(s)": [1.72]}, "own_bonds_Å": {"Mo1–Cl2": 2.39, "Mo1–O4": 1.86, "Mo1–O5": 1.88}, "bader_charge_e": -2.2, "bader_charges_e": {"Mo1": 1.38, "Cl2": -0.51, "Cl3": -0.57, "O4": -1.22, "O5": -1.27}, "work_function_eV": {"clean": 4.7, "with_it": 5.15}, "d_band_centre_of_the_bonded_atoms_when_clean_eV": -0.34, "largest_move_of_a_slab_atom_Å": 0.24, "wavenumbers_cm-1": "71i 77 92 100 129 174 196 208 221 252 291 468 499 631 679", "structure_Å": "Mo1 0.00 0.00 1.18; Cl2 2.01 0.87 2.13; Cl3 -3.12 -0.59 1.87; O4 -0.86 1.58 1.65; O5 -0.03 -1.81 1.69; Mo(s) 1.54 -1.48 -1.50; Mo(s) -0.48 -0.07 -1.43; Mo(s) 1.98 1.17 -0.39; Si(s) -0.52 2.29 0.11; Si(s) -0.52 -2.41 0.16; Mo(s) -2.88 -1.37 -0.54; Si(s) -4.50 0.58 0.02"}}, "doubts": ["Some of these results are doubtful; see the notes after them."], "notes_on_the_results": {"doubts": ["On PET-MAD the molecule broke as it landed in 12 of 112 tries, so it probably also has a faster way to split than this one."]}, "run_times": ["a search for a fragment's poses with the learned potential PET-MAD (77 atoms): 791 s on 16 vCPUs (AMD EPYC).", "a search for a step's saddles with the learned potential PET-MAD (77 atoms): 456 s on 16 vCPUs (AMD EPYC).", "rev-vdW-DF2 search for a saddle and its ends in our DFT code, with the learned potential PET-MAD choosing the steps (77 atoms): 706 s on 16 vCPUs (AMD EPYC).", "rev-vdW-DF2 relaxation of a slab in our DFT code (72 atoms): 31 s on 16 vCPUs (AMD EPYC).", "rev-vdW-DF2 single point on a slab in our DFT code, with a search for lower electronic states, 3 runs (72 to 77 atoms): 19 to 339 s each on 16 vCPUs (AMD EPYC).", "r²SCAN+rVV10 single point on a slab in our DFT code, with a search for lower electronic states, 2 runs (72 to 77 atoms): 95 to 178 s each on 16 vCPUs (AMD EPYC).", "optB88-vdW single point on a slab in our DFT code, with a search for lower electronic states, 2 runs (72 to 77 atoms): 30 to 63 s each on 16 vCPUs (AMD EPYC).", "RPBE single point on a slab in our DFT code, with a search for lower electronic states, 2 runs (72 to 77 atoms): 39 to 58 s each on 16 vCPUs (AMD EPYC).", "searches for saddles and their ends with a learned potential, and not DFT (77 atoms): 34 s on one shared H100.", "rev-vdW-DF2 force constants of an adsorbate by finite differences in our DFT code (77 atoms): 498 s on 16 vCPUs (AMD EPYC)."]}